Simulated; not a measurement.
{"formula": "NiSn2Te2F2", "space_group": "P-4m2", "property": "orbital make-up of the electronic states", "method": {"name": "r²SCAN, with Löwdin's projections of the states", "program": "our DFT code", "known_error": "In our tests on 61 crystals, our DFT code and VASP agreed within 0.05 eV on a centre and 1 point on a share nine times in ten, but another choice of orbitals often changes a share by 10 to 60% of itself, and typically moves a centre by 0.1 eV, or by 0.3 for an early metal's d and 0.7 for a metal's p."}, "notes": ["Our DFT code projects the states on free atoms' orbitals, made orthogonal by Löwdin's method, and our own script averages over energy, so counts and shares are approximate.", "A shell's centre is the mean energy of the middle 80% of its filled states, over all its element's atoms, and its marks are the means around their 10% and 90% points. Its count includes its share of the bonds, so a formally empty shell has one too.", "What a shell has below the lowest energy that is counted, as in the 2s bands of N, O and F, is left out, so its count can be short.", "Energies are from the Fermi level, and states are counted down to −12 eV, or −17 for Sn 5s and Te 5s. A shell may have gaps between its marks, so its centre is a mean and needn't be a level. Weight in a distant band can pull a mark far out, and the centre too.", "Densities of states are of both spins, and are converged to about 5%, except beside narrow peaks and in dips. Those at the Fermi level are averaged over about 0.1 eV, so beside a steep edge they take in its tail.", "The rest of the states lies in shells that aren't named, such as most elements' outer s, or in no orbital, as between the atoms. Most metals' empty p shells aren't projected on, so their neighbours' counts and shares take in part of that weight.", "These states are calculated without spin–orbit coupling, which would split Sn 5p and Te 5p."], "structure": {"cell": {"a": 4.012, "c": 9.201}, "sites": [["Ni", "1a", 0, 0, 0], ["Sn", "2g", 0, 0.5, 0.3365], ["Te", "2g", 0, 0.5, 0.8416], ["F", "1c", 0.5, 0.5, 0.5], ["F", "1d", 0, 0, 0.5]], "relaxed_in": "r²SCAN", "starting_structure": "a calculated one from the Open Quantum Materials Database"}, "values": {"filled_shells": {"Ni 3d": {"electrons_per_atom": 8.9, "centre_eV": -1.66, "lower_mark_eV": -3.2, "upper_mark_eV": -0.5}, "Sn 5s": {"electrons_per_atom": 1.9, "centre_eV": -5.92, "lower_mark_eV": -8.7, "upper_mark_eV": -1.7}, "Sn 5p": {"electrons_per_atom": 1.3, "centre_eV": -4.52, "lower_mark_eV": -9.1, "upper_mark_eV": -0.8}, "Te 5s": {"electrons_per_atom": 1.8, "centre_eV": -11.51, "lower_mark_eV": -12.3, "upper_mark_eV": -8.0}, "Te 5p": {"electrons_per_atom": 4.4, "centre_eV": -3.0, "lower_mark_eV": -5.8, "upper_mark_eV": -0.6}, "F 2p": {"electrons_per_atom": 5.6, "centre_eV": -5.95, "lower_mark_eV": -7.8, "upper_mark_eV": -4.3}}, "states_at_the_fermi_level_per_eV_per_atom": 0.47, "mean_states_per_eV_per_atom_in_ranges_from_the_fermi_level": {"−1.5 to 0 eV": 0.66, "−0.3 to 0 eV": 0.58, "0 to 0.3 eV": 0.39, "0 to 1.5 eV": 0.22}, "shares_at_the_fermi_level_percent": {"Te 5p": 39, "Ni 3d": 39, "Sn 5p": 8, "Sn 5s": 5, "F 2p": 2, "Te 5s": 1, "the rest": 4}, "states_at_the_fermi_level_per_eV_per_atom_of_its_element": {"Ni 3d": 1.28, "Sn 5s": 0.089, "Sn 5p": 0.14, "Te 5s": 0.024, "Te 5p": 0.64, "F 2p": 0.037}}, "ground_state": {"method": "r²SCAN", "program": "our DFT code", "energy_above_hull_meV_per_atom": 209, "magnetic_order": "none"}, "notes_on_the_results": {"notes": ["Within 1.5 eV of the Fermi level the density of states, per eV and atom and averaged over about 0.1 eV, is highest (1.24) at the lower end of that range. Within 1.5 eV of the Fermi level it is lowest (0.017) at +1.00 eV."]}, "run_times": {"this_property": ["Our DFT code, r²SCAN single point with density of states (7 atoms, 324 k-points, 1,792-point k-mesh for the density of states): 54 s on 4 vCPUs (AMD EPYC)."]}}